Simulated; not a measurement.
{"formula": "RhSiTe3", "space_group": "R-3", "property": "orbital make-up of the electronic states", "method": {"name": "r²SCAN+rVV10, with Löwdin's projections of the states", "program": "our DFT code", "known_error": "In our tests on 61 crystals, our DFT code and VASP agreed within 0.05 eV on a centre and 1 point on a share nine times in ten, but another choice of orbitals often changes a share by 10 to 60% of itself, and typically moves a centre by 0.1 eV, or by 0.3 for an early metal's d and 0.7 for a metal's p."}, "notes": ["Our DFT code projects the states on free atoms' orbitals, made orthogonal by Löwdin's method, and our own script averages over energy, so counts and shares are approximate.", "A shell's centre is the mean energy of the middle 80% of its filled states, over all its element's atoms, and its marks are the means around their 10% and 90% points. Its count includes its share of the bonds, so a formally empty shell has one too.", "Energies are from the valence-band top, and states are counted down to −12 eV, or −17 for Si 3p, Te 5s and Te 5p. A shell may have gaps between its marks, so its centre is a mean and needn't be a level. Weight in a distant band can pull a mark far out, and the centre too.", "The shares of the highest filled and the lowest empty state are means over any states that are degenerate with them. Those within 0.3 eV can differ, since a flatter band nearby can outweigh that state.", "The rest of the states lies in shells that aren't named, such as most elements' outer s, or in no orbital, as between the atoms. Most metals' empty p shells aren't projected on, so their neighbours' counts and shares take in part of that weight.", "These states are calculated without spin–orbit coupling, which would split Te 5p.", "The remaining notes are on the crystal's structure and ground state.", "Without spin–orbit coupling, a narrow gap in r²SCAN+rVV10 of a compound of Sb, Te, Hg or Tl can be too wide as well as too narrow.", "With spin–orbit coupling a gap in r²SCAN+rVV10 is usually too narrow, so it needn't be nearer the real one than the gap without."], "structure": {"cell": {"a": 6.754, "c": 20.093}, "sites": [["Rh", "6c", 0, 0, 0.1654], ["Si", "6c", 0, 0, 0.4435], ["Te", "18f", 0.0039, 0.3718, 0.4196]], "relaxed_in": "r²SCAN+rVV10", "starting_structure": "a calculated one from the Alexandria database"}, "values": {"filled_shells": {"Rh 4d": {"electrons_per_atom": 8.3, "centre_eV": -2.52, "lower_mark_eV": -4.4, "upper_mark_eV": -1.0}, "Si 3p": {"electrons_per_atom": 2.6, "centre_eV": null, "lower_mark_eV": null, "upper_mark_eV": -1.2}, "Te 5s": {"electrons_per_atom": 1.8, "centre_eV": -11.34, "lower_mark_eV": -12.6, "upper_mark_eV": -6.0}, "Te 5p": {"electrons_per_atom": 4.1, "centre_eV": -3.06, "lower_mark_eV": -5.7, "upper_mark_eV": -0.8}}, "shares_within_0.3_eV_of_the_valence_band_top_percent": {"Te 5p": 77, "Rh 4d": 14, "Si 3p": 4, "Te 5s": 1, "the rest": 3}, "shares_within_0.3_eV_of_the_conduction_band_bottom_percent": {"Te 5p": 40, "Rh 4d": 34, "Si 3p": 11, "Te 5s": 8, "the rest": 7}, "shares_of_the_highest_filled_state_percent": {"Te 5p": 94, "Si 3p": 4, "the rest": 2}, "shares_of_the_lowest_empty_state_percent": {"Rh 4d": 37, "Te 5p": 35, "Si 3p": 11, "Te 5s": 10, "the rest": 7}}, "ground_state": {"method": "r²SCAN+rVV10", "program": "our DFT code", "energy_above_hull_meV_per_atom": 31, "magnetic_order": "none"}, "notes_on_the_results": {"notes": ["Part of Si 3p lies far down, among the s bands, which pull its lower mark down to −11.6 eV, and can pull its centre too, which comes out at −4.56 eV, so neither is given as a value."]}, "run_times": {"this_property": ["Our DFT code, r²SCAN+rVV10 single point with density of states (10 atoms, 5×5×5 k-mesh, 10×10×10 k-mesh for the density of states): 27 s on 16 vCPUs (AMD EPYC)."]}}